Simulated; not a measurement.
{"formula": "Cu2MnHfS4", "space_group": "I-42m", "property": "band gap", "method": {"name": "HSE06, without phonons or spin–orbit coupling, but for the values that name the coupling", "program": "dft", "known_error": "In our tests on 44 magnetic insulators of 3d metals, HSE06 missed the measured gap, mostly an edge of absorption, by 0.7 eV on average, and was usually too wide."}, "notes": ["Whether the gap is direct is judged in the zone of the magnetic cell, which is twice as large as the crystal's primitive cell and folds its bands.", "Excitations within a partly filled d shell can absorb light far below this gap.", "That is with the moments along c, and is only an estimate, since a magnet's band edges may be other states in the two methods.", "The remaining notes are on the crystal's structure and ground state.", "r²SCAN can choose the wrong magnetic order, or give one to a crystal that really has none."], "values": {"band_gap_eV": 2.67, "gap_type": "indirect, but nearly direct", "least_direct_gap_eV": 2.69, "band_gap_with_spin_orbit_eV": 2.61}, "structure": {"cell": {"a": 5.499, "c": 10.683}, "sites": [["Cu", "4d", 0, 0.5, 0.25], ["Mn", "2a", 0, 0, 0], ["Hf", "2b", 0, 0, 0.5], ["S", "8i", 0.2499, 0.2499, 0.1326]], "relaxed_in": "r²SCAN", "starting_structure": "a calculated one from the Alexandria database"}, "ground_state": {"method": "r²SCAN", "program": "dft", "energy_above_hull_meV_per_atom": 62, "band_gap_eV": 1.6, "band_gap_with_spin_orbit_eV": 1.54, "magnetic_order": "antiferromagnetic"}, "notes_on_the_results": {"notes": ["The gap with spin–orbit coupling is HSE06's, less the 0.06 eV that the coupling takes from the gap in r²SCAN on this structure."]}, "run_times": {"this_property": ["HSE06 single point with band energies (16 atoms, 36 k-points, bands at 6 k-points, spin-polarised): 71 s on 16 vCPUs (AMD EPYC)."]}}